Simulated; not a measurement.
{"formula": "Al2SiTe", "space_group": "I-42d", "property": "point defect", "of": {"defect": "Si vacancy"}, "method": {"name": "DD-RSH-CAM supercell at one k-point, with the atoms held where r²SCAN+rVV10 left them after a search in PBEsol, and corrected for its size", "program": "VASP 6.6.1, with our DFT code for the band gap and the permittivities, and pydefect 0.10.1 for the correction", "known_error": "Seven anion vacancies' levels were 0.2 eV from measured ones on average."}, "notes": ["Charges from +4 to −4 were calculated, in a supercell of 48 atoms whose images lie 11.1 Å apart. There, at one mean-value k-point, away from Γ, VASP relaxed 25 defect structures with PBEsol, and then, with r²SCAN+rVV10, the best at each charge that the defect held. A relaxation stops, often at its first step in the second functional, once it is predicted to gain under 4 meV more in the first or 8 meV in the second, and that gain is counted. One that runs out of steps may have up to 50 meV left. The size correction (after Kumagai and Oba) uses a static permittivity of 11.5 to 12.1 by axis.", "VASP then ran DD-RSH-CAM on six of the defect's structures and on the perfect cell, with the atoms held. Those are the states that were stable in r²SCAN or might become so, and the hybrid hasn't tested any other charge. The valence-band top is the perfect cell's highest level, moved by r²SCAN's step from its k-point to the true top, and the gap of 1.6 eV is DD-RSH-CAM's by our DFT code. These values leave out spin–orbit coupling, which narrows the ground state's gap by 0.12 eV. DD-RSH-CAM's share of exact exchange falls from 100% at short range to 10% at long range, which is the inverse of the crystal's electronic permittivity, and is half way between at 0.4 Å.", "Only the nearest neighbours are listed, so longer bonds may be left out.", "The remaining notes are on the crystal's structure and ground state.", "The gap in r²SCAN+rVV10 is typically 20 to 30% too narrow, by our tests.", "With spin–orbit coupling a gap in r²SCAN+rVV10 is usually too narrow, so it needn't be nearer the real one than the gap without."], "caution": "Some of these results are doubtful; see the notes after them.", "values": {"host_band_gap_eV": 1.65, "stable_charges": [2, 0, -2], "further_charges_may_be_stable": true, "transition_levels": [{"charges": "+2/0", "above_valence_band_eV": 0.35, "below_conduction_band_eV": 1.3}, {"charges": "0/-2", "above_valence_band_eV": 1.24, "below_conduction_band_eV": 0.41}]}, "structure": {"cell": {"a": 5.941, "c": 11.883}, "sites": [["Al", "8d", 0.2047, 0.25, 0.125], ["Si", "4a", 0, 0, 0], ["Te", "4b", 0, 0, 0.5]], "relaxed_in": "r²SCAN+rVV10", "starting_structure": "a calculated one from the Alexandria database"}, "ground_state": {"method": "r²SCAN+rVV10", "program": "our DFT code", "energy_above_hull_meV_per_atom": 41, "magnetic_order": "none"}, "notes_on_the_results": {"notes": ["As the Fermi level rises through the gap, the defect's charge goes from +2 to 0, then −2. (+2/0) lies 0.35 eV above the valence-band top and 1.30 eV below the conduction-band bottom. It takes more than one electron at once (negative U), and there the charge +1 lies 0.15 eV higher. (0/−2) lies 1.24 eV above the valence-band top and 0.41 eV below the conduction-band bottom. It takes more than one electron at once, but there the charge −1 lies 0.00 eV higher, so near that a negative U isn't shown.", "Counting from the valence-band top, the study from r²SCAN+rVV10's energies, in HSE06's gap of 1.6 eV, has (+2/0) at 0.27 eV; (0/−1) at 1.13 eV; (−1/−2) at 1.24 eV. That puts (+2/0) 1.31 eV, (0/−1) 0.45 eV and (−1/−2) 0.34 eV below HSE06's conduction-band bottom.", "At a charge of +2, its 4 nearest Al (at first 2.43 Å away) move by up to 0.6 Å outwards and 0.3 Å inwards. At a charge of 0, its 4 nearest Al (at first 2.43 Å away) move about 0.25 Å inwards. At a charge of −2, one Al atom nearby moves 1.0 Å towards the site, and then has 1 Si at 2.48 Å, 2 Al at 2.65 to 2.80 Å and 1 Te at 3.14 Å, while 3 other Al atoms move 0.5 to 0.9 Å towards the site.", "The study in r²SCAN has these doubts, which the hybrid hasn't tested. With the Fermi level at the valence-band top, Te on Si's site and a distant vacancy of Te together cost 1.0 eV less, so there this vacancy may turn into such a pair."]}, "run_times": {"this_property": ["Our DFT code, r²SCAN DFPT permittivity and Born charges with their ground state (8 atoms, 147 k-points, 8×8×8 k-mesh for the density and further k-points of its own for the field's response): 3.1 min on 4 vCPUs (AMD EPYC 7R32).", "Our DFT code, RPA@r²SCAN dielectric matrix at one q-point with its ground state (8 atoms, 4 k-points, 875 empty bands, 150 eV screening cutoff): 17 s on 16 vCPUs (AMD EPYC).", "Our DFT code, DD-RSH-CAM single point (8 atoms, 75 k-points): 36 s on 16 vCPUs (AMD EPYC).", "Our DFT code, DD-RSH-CAM's screened stand-in single point with band energies (8 atoms, 75 k-points, bands at 3 k-points): 67 s on 16 vCPUs (AMD EPYC).", "Our DFT code, r²SCAN single point, 2 runs (8 atoms): 4 s (75 k-points) and 9 s (200 k-points) on 4 vCPUs.", "Our DFT code, r²SCAN single point with band energies, 3 runs (8 atoms, 75 k-points): from 5 s (bands at 6 k-points) to 8 s (bands at 22 k-points) on 4 vCPUs, summing to 20 s.", "Our DFT code, HSE06 single point with band energies (8 atoms, 75 k-points, bands at 3 k-points): 58 s on 16 vCPUs (AMD EPYC).", "Our DFT code, r²SCAN single point with band energies (8 atoms, 5×5×5 k-mesh, bands at 4 k-points): 7 s on 4 vCPUs (AMD EPYC).", "Our DFT code, r²SCAN DFPT Γ-point phonons, permittivity and Born charges with their ground state (8 atoms, 147 k-points, 8×8×8 k-mesh for the density and further k-points of its own for the field's response): 28 s on 16 vCPUs (AMD EPYC).", "pydefect, finite-size charge corrections, 34 runs: 2 to 3 s each on 4 vCPUs, summing to 80 s.", "Its runs, timed or not, include those on the perfect crystal, and the semilocal search for the defect's structures."]}}